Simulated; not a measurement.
{"formula": "CsTlGeTe5", "space_group": "I4/mcm", "property": "orbital make-up of the electronic states", "method": {"name": "r²SCAN+rVV10, with Löwdin's projections of the states", "program": "our DFT code", "known_error": "In our tests on 61 crystals, our DFT code and VASP agreed within 0.05 eV on a centre and 1 point on a share nine times in ten, but another choice of orbitals often changes a share by 10 to 60% of itself, and typically moves a centre by 0.1 eV, or by 0.3 for an early metal's d and 0.7 for a metal's p."}, "notes": ["Our DFT code projects the states on free atoms' orbitals, made orthogonal by Löwdin's method, and our own script averages over energy, so counts and shares are approximate.", "A shell's centre is the mean energy of the middle 80% of its filled states, over all its element's atoms, and its marks are the means around their 10% and 90% points. Its count includes its share of the bonds, so a formally empty shell has one too.", "Energies are from the valence-band top, and states are counted down to −17 eV. A shell may have gaps between its marks, so its centre is a mean and needn't be a level. Weight in a distant band can pull a mark far out, and the centre too.", "The shares of the highest filled and the lowest empty state are means over any states that are degenerate with them. Those within 0.3 eV can differ, since a flatter band nearby can outweigh that state.", "The rest of the states lies in shells that aren't named, such as most elements' outer s, or in no orbital, as between the atoms. Most metals' empty p shells aren't projected on, so their neighbours' counts and shares take in part of that weight.", "The empty d shell of Cs isn't projected on, so the other atoms' shares take in part of that weight.", "These states are calculated without spin–orbit coupling, which would split Cs 5p, Te 5p and Tl 6p, and could mix or swap the make-up of the band edges.", "The remaining notes are on the crystal's structure and ground state.", "The ground state's two gaps alone don't show whether spin–orbit coupling has inverted the bands."], "caution": "The crystal's structure or ground state is in some doubt; see the notes after the results.", "values": {"filled_shells": {"Cs 5p": {"electrons_per_atom": 6.0, "centre_eV": -8.82, "lower_mark_eV": -8.9, "upper_mark_eV": -8.5}, "Tl 6s": {"electrons_per_atom": 1.9, "centre_eV": -4.87, "lower_mark_eV": -6.3, "upper_mark_eV": -1.0}, "Tl 6p": {"electrons_per_atom": 1.2, "centre_eV": null, "lower_mark_eV": null, "upper_mark_eV": -1.2}, "Ge 4s": {"electrons_per_atom": 1.4, "centre_eV": -9.48, "lower_mark_eV": -13.0, "upper_mark_eV": -7.3}, "Ge 4p": {"electrons_per_atom": 2.4, "centre_eV": null, "lower_mark_eV": null, "upper_mark_eV": -2.5}, "Te 5s": {"electrons_per_atom": 1.8, "centre_eV": -10.95, "lower_mark_eV": -12.8, "upper_mark_eV": -6.6}, "Te 5p": {"electrons_per_atom": 4.2, "centre_eV": -2.46, "lower_mark_eV": -5.6, "upper_mark_eV": -0.7}}, "shares_within_0.3_eV_of_the_valence_band_top_percent": {"Te 5p": 88, "Tl 6s": 6, "Te 5s": 2, "Tl 6p": 1, "Ge 4p": 1, "the rest": 2}, "shares_within_0.3_eV_of_the_conduction_band_bottom_percent": {"Te 5p": 69, "Ge 4s": 17, "Tl 6p": 4, "Te 5s": 3, "Ge 4p": 1, "the rest": 5}, "shares_of_the_highest_filled_state_percent": {"Te 5p": 88, "Tl 6s": 10, "Ge 4p": 1, "the rest": 1}, "shares_of_the_lowest_empty_state_percent": {"Te 5p": 70, "Ge 4s": 13, "Tl 6p": 10, "Te 5s": 4, "the rest": 3}}, "structure": {"cell": {"a": 8.499, "c": 15.346}, "sites": [["Cs", "4c", 0, 0, 0], ["Tl", "4a", 0, 0, 0.25], ["Ge", "4b", 0, 0.5, 0.25], ["Te", "4d", 0, 0.5, 0], ["Te", "16l", 0.1725, 0.6725, 0.1467]], "relaxed_in": "r²SCAN+rVV10", "starting_structure": "a calculated one, made by putting other elements into a structure from the Materials Project or the Crystallography Open Database and relaxing it with the learned potential PET-OMat"}, "ground_state": {"method": "r²SCAN+rVV10", "program": "our DFT code", "energy_above_hull_meV_per_atom": 0, "magnetic_order": "none"}, "notes_on_the_results": {"notes": ["Part of Tl 6p lies far down, among the s bands, which pull its lower mark down to −11.8 eV, and can pull its centre too, which comes out at −4.01 eV, so neither is given as a value.", "Part of Ge 4p lies far down, among the s bands, which pull its lower mark down to −11.4 eV, and can pull its centre too, which comes out at −4.88 eV, so neither is given as a value.", "The highest energy at which Cs 5p holds most of the states is −8.67 eV, and the next band begins 0.90 eV above that.", "The remaining notes are on the crystal's structure and ground state.", "In r²SCAN+rVV10, a gap as narrow as this crystal's is often half the real one, or less."]}, "run_times": {"this_property": ["Our DFT code, r²SCAN+rVV10 single point with density of states (16 atoms, 4×4×4 k-mesh, 8×8×8 k-mesh for the density of states): 72 s on 16 vCPUs (Intel Xeon)."]}}